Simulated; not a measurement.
{"formula": "HfNbSi", "space_group": "I4/mmm", "property": "Bader charges", "method": {"name": "r²SCAN, with Bader's analysis of the density", "program": "our DFT code", "known_error": "In our tests on over 100 crystals, our DFT code's and VASP's mean charges of an element differed by 0.01 e in the median, and by about 0.3 e at most, in perchlorates, where our DFT code's match a calculation with all the electrons."}, "notes": ["A Bader charge is not an oxidation state: in a salt it's usually smaller, and in an alloy it also counts how the atoms share the space.", "Our own script averages the atoms' charges, and gives any maximum of the density on a bond between two like atoms of a non-metal or metalloid to those atoms.", "Electrons between the atoms, as in an electride, count as an atom's unless the density has a maximum there.", "The values leave out spin–orbit coupling."], "caution": "The crystal's structure or ground state is in some doubt; see the notes after the results.", "structure": {"cell": {"a": 3.81, "c": 14.642}, "sites": [["Hf", "4e", 0, 0, 0.1781], ["Nb", "4c", 0, 0.5, 0], ["Si", "4e", 0, 0, 0.3651]], "relaxed_in": "r²SCAN", "starting_structure": "a calculated one from the Alexandria database"}, "values": {"mean_charges_e": {"Hf": 1.4, "Nb": 0.4, "Si": -1.8}, "mean_basin_volumes_Å3": {"Hf": 15.3, "Nb": 15.9, "Si": 21.9}}, "ground_state": {"method": "r²SCAN", "program": "our DFT code", "energy_above_hull_meV_per_atom": 30, "magnetic_order": "none"}, "notes_on_the_results": {"notes": ["The remaining notes are on the crystal's structure and ground state.", "The crystal lies 30 meV per atom above another structure of this formula, one from OQMD in space group Pnma."]}, "run_times": {"this_property": ["Our DFT code, r²SCAN single point with Bader charges (6 atoms, 800 k-points): 21 s on 4 vCPUs (Intel Xeon)."]}}